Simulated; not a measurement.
{"formula": "MgSeO4", "space_group": "Pnma", "property": "electronic permittivity and Born charges", "method": {"name": "HSE06 perturbation theory, with the ions held, on the structure from r²SCAN", "program": "dft", "known_error": "In our tests of HSE06 on 19 crystals without moments, the electronic permittivity was typically 2% from the measured one, and at worst 35% too low."}, "notes": ["Those differ slightly, which adds to the error of any difference between the runs, and can by itself fail a check.", "The indices and the reflectance, at normal incidence, hold well below the gap and above the vibrations, and the polarisability is by Clausius and Mossotti's relation. A single permittivity is a mean over directions, and the single index and the reflectance follow from the mean electronic permittivity. The principal indices are listed lowest first, and the birefringence is their spread.", "Tensors have x along a and y in the plane of a and b, and a Born tensor is that of the atom at its site's listed position, with a row for each direction of the field. An element's sites are numbered in the structure's order.", "The structure's stability wasn't tested in HSE06.", "The remaining notes are on the crystal's structure and ground state.", "The gap in r²SCAN is typically 20 to 30% too narrow, by our tests."], "caution": "Some of these results are doubtful; see the notes after them.", "values": {"electronic_permittivity": 2.71, "refractive_index": 1.65, "principal_refractive_indices": [1.639, 1.647, 1.65], "birefringence": 0.011, "reflectance_below_the_gap": 0.059, "electronic_polarisability_Å3_per_formula_unit": 6.45, "electronic_permittivity_tensor": [[2.71, 0, 0], [0, 2.69, 0], [0, 0, 2.72]], "born_charges_e": [{"site": "Mg", "mean": 2.36, "tensor": [[2.48, -0.29, 0.03], [0.25, 2.22, 0.3], [0.03, -0.45, 2.37]]}, {"site": "Se", "mean": 3.46, "tensor": [[3.44, 0, -0.1], [0, 3.43, 0], [0.29, 0, 3.52]]}, {"site": "O1", "mean": -1.49, "tensor": [[-1.23, 0, 0.55], [0, -1.28, 0], [0.46, 0, -1.95]]}, {"site": "O2", "mean": -1.57, "tensor": [[-2.3, 0, 0.05], [0, -1.39, 0], [-0.09, 0, -1.01]]}, {"site": "O3", "mean": -1.38, "tensor": [[-1.19, -0.21, -0.27], [-0.28, -1.49, -0.45], [-0.32, -0.35, -1.46]]}]}, "structure": {"cell": {"a": 9.035, "b": 6.712, "c": 4.918}, "sites": [["Mg", "4a", 0, 0, 0], ["Se", "4c", 0.1808, 0.25, 0.4756], ["O", "4c", 0.1219, 0.25, 0.7941], ["O", "4c", 0.3644, 0.25, 0.4444], ["O", "8d", 0.1247, 0.0467, 0.3281]], "relaxed_in": "r²SCAN", "starting_structure": "a calculated one from the Materials Project"}, "ground_state": {"method": "r²SCAN", "program": "dft", "energy_above_hull_meV_per_atom": 0, "magnetic_order": "none"}, "notes_on_the_results": {"notes": ["The field's k-mesh was a little too coarse. So HSE06's response is corrected by two thirds of the change that r²SCAN shows from that mesh to a converged one, since HSE06's electronic permittivity changed by about that share in our tests. Uncorrected, the mean electronic permittivity is 2.70."]}, "run_times": {"this_property": ["HSE06 single point (24 atoms, 12 k-points): 19 s on 16 vCPUs (AMD EPYC).", "HSE06 DFPT permittivity and Born charges with their ground state (24 atoms, 12 k-points): 11 min on 16 vCPUs (AMD EPYC).", "r²SCAN DFPT permittivity and Born charges with their ground state (24 atoms, 12 k-points): 49 s on 16 vCPUs (AMD EPYC).", "r²SCAN DFPT permittivity and Born charges with their ground state (24 atoms, 36 k-points, further k-points of its own for the field's response): 18 s on 16 vCPUs (AMD EPYC).", "Together these used 3.4 vCPU-hours."]}}